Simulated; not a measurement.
{"formula": "TiV2O7", "space_group": "Pa-3", "property": "relaxed structure and formation energy", "method": {"name": "r²SCAN", "program": "dft", "known_error": "On oxides and halides in our tests, it missed measured formation enthalpies by 0.07 eV per atom and volumes by 1% on average. Its competing phases and elements may have used one too. Put on one zero, their energies agreed within 0.13 meV per atom in nine of ten, but about one magnetic run in fifty ended in another state."}, "notes": ["A learned potential took the relaxation's first steps, and DFT finished it. No distortion of lower symmetry was looked for, except any that an order of spins or orbitals brings, so the crystal may be unstable against one.", "The hull is built from a list of measured and predicted phases of these elements, in the same method. Most of those were relaxed by a learned potential and then loosely by DFT, which in a few left the potential's cell as it was.", "In our tests the cohesive energies of 22 transition metals missed by 0.4 eV per atom on average, and a compound carries its elements' errors in proportion.", "A label such as O1 counts that element's sites, in the structure's order.", "The formation energy is relative to ω-Ti (lower in r²SCAN than its usual form), bcc V and O₂ molecules.", "Our list of phases has no other structure of this formula, so none was compared.", "The relaxed crystal is itself among the listed phases, one from the Materials Project.", "In our tests on thirteen oxides of pentavalent V, the gap in r²SCAN was from 13% narrower than the measured one to 30% wider, and more often wider."], "structure": {"cell": {"a": 8.566}, "sites": [["Ti", "4a", 0, 0, 0], ["V", "8c", 0.3812, 0.3812, 0.3812], ["O", "4b", 0.5, 0.5, 0.5], ["O", "24d", 0.0643, 0.6933, 0.4013]], "relaxed_in": "r²SCAN", "before_relaxation": {"source": "a calculated one from the Materials Project", "space_group": "Pa-3", "cell": {"a": 8.584}, "sites": [["Ti", "4a", 0, 0, 0], ["V", "8c", 0.381, 0.381, 0.381], ["O", "4b", 0.5, 0.5, 0.5], ["O", "24d", 0.0644, 0.6923, 0.4003]]}}, "values": {"formation_energy_eV_per_atom": -2.75, "energy_above_hull_meV_per_atom": 0, "cohesive_energy_eV_per_atom": 6.14, "band_gap_eV": 2.4, "gap_is_direct": false, "least_direct_gap_eV": 2.42, "density_g_per_cm3": 2.77, "volume_Å3_per_atom": 15.71, "magnetic_order": "none", "dimensions_of_bonding": 3, "is_polar": false, "nearest_neighbours_Å": {"V–O": 1.68, "Ti–O": 1.94}, "neighbours": {"Ti": "6 O at 1.94 Å [TiO₆ octahedron]", "V": "4 O (3 at 1.68 and 1 at 1.76 Å) [VO₄ tetrahedron]", "O1": "2 V at 1.76 Å (180° apart)", "O2": "1 V at 1.68 Å and 1 Ti at 1.94 Å (V–O–Ti 160°)"}, "shortest_distances_of_other_pairs_Å": {"V–V": 3.53, "Ti–V": 3.57}, "lowest_mixture_of_other_formulas": [{"formula": "V2O5", "space_group": "P4/n", "share_of_atoms": 0.7, "formation_energy_eV_per_atom": -2.478, "structure_is_from": "our own calculations"}, {"formula": "TiO2", "space_group": "I4_1/amd", "share_of_atoms": 0.3, "formation_energy_eV_per_atom": -3.326, "structure_is_from": "the Materials Project"}], "energy_above_that_mixture_meV_per_atom": -18}, "notes_on_the_results": {"notes": ["Through its 6 O, Ti shares corners with 6 V. Through its 4 O, V shares corners with 3 Ti and 1 V (V–O–V 180°).", "The V₂O₅ in the mixture lies 12 meV per atom below a measured form, which is in space group Pmmn (COD 2020756).", "The TiO₂ in the mixture lies 14 meV per atom below its usual form, which is in space group P4_2/mnm (COD 9001681).", "No moments survive from a start with parallel spins.", "The band gap is indirect, from a point near k = (0.27, 0, 0) to Γ. At their nearest, the two edges' k-points lie 0.20 Å⁻¹ apart. The least direct gap lies at Γ. Here k is in the reciprocal axes of the conventional cell."]}, "run_times": {"relaxation_and_ground_state": ["The learned potential PET-OMat, first guess at the structure, which DFT may not use (40 atoms): 13 s on 4 vCPUs (AMD EPYC).", "r²SCAN single point, 2 runs (40 atoms): 21 s (54 k-points) and 30 s (3×3×3 k-mesh, spin-polarised) on 4 vCPUs (Intel Xeon 6975P-C).", "r²SCAN relaxation (40 atoms, 3×3×3 k-mesh, 5 steps): 18 s on 4 vCPUs (AMD EPYC 9R45).", "r²SCAN single point with band energies, 2 runs (40 atoms, 3×3×3 k-mesh): 22 s (bands at 15 k-points) and 27 s (bands at 32 k-points) on 4 vCPUs.", "Together these used 8.7 vCPU-minutes."]}}